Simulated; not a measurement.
{"formula": "NpOSe", "space_group": "P4/nmm", "property": "electric field gradients and quadrupole couplings", "method": {"name": "r²SCAN", "program": "dft", "known_error": "In our tests on 74 crystals, none a known magnet or with a U, 83 quadrupole couplings lay typically 10% from the measured ones, but small ones can be far off, and in four salts with nearly degenerate d orbitals Fe's Mössbauer splittings were mostly 1.6 to 3 times too large."}, "notes": ["The gradients are for atoms at rest. Vzz is the tensor's principal value of largest size. A coupling is the size of eQVzz/h, for the isotope's tabulated quadrupole moment Q (Stone, IAEA, INDC(NDS)-0833, 2021).", "Spin–orbit coupling is left out, which can move the gradients at and beside Np. In our tests it moved some heavy elements' by next to nothing, and Bi's in Bi₂Se₃ by over half.", "The gradients are those of the magnetic state, whose order, uneven filling of the orbitals or slight distortion can give a site a gradient or an asymmetry that the structure's symmetry forbids. Where it makes a site's atoms differ, the largest is given. An NQR line leaves out the hyperfine field of that order, which would split it.", "The remaining notes are on the crystal's structure and ground state.", "A partly filled 5f shell has several states in r²SCAN, and a calculation can end in one that is up to 0.1 eV per atom above the lowest, with another gap and another ranking of the magnetic orders.", "The ground state's moments on neptunium are the spins alone, without the orbital moments that spin–orbit coupling brings. The real moments on neptunium, and their order, may be quite different, or they may vanish.", "r²SCAN puts the filled 5f levels of neptunium too high and the empty ones too low, which can close a gap, and then makes its magnetic order unreliable.", "Without a U, r²SCAN can turn an insulating oxide or halide with moments into a metal.", "r²SCAN can give a metal moments that are too large, or that the real one lacks, and can choose the wrong order."], "caution": "Some of these results are doubtful; see the notes after them.", "structure": {"origin_choice": 2, "cell": {"a": 3.887, "c": 7.033}, "sites": [["Np", "2c", 0.25, 0.25, 0.1836], ["O", "2a", 0.75, 0.25, 0], ["Se", "2c", 0.25, 0.25, 0.6341]], "relaxed_in": "r²SCAN", "starting_structure": "a measured one from the Crystallography Open Database"}, "values": {"sites": {"Np": {"Vzz_1e21_V_per_m2": null}, "O": {"Vzz_1e21_V_per_m2": 0.51, "asymmetry": 0.45, "Vzz_axis": "at right angles to c", "isotope": "17O", "quadrupole_coupling_size_MHz": 0.317, "highest_NQR_line_MHz": 0.092}, "Se": {"Vzz_1e21_V_per_m2": -5.95, "asymmetry": 0.01}}}, "ground_state": {"method": "r²SCAN", "program": "dft", "energy_above_hull_meV_per_atom": 0, "magnetic_order": "ferromagnetic", "kind_of_order_is_decided_in_this_method": false}, "notes_on_the_results": {"notes": ["In 10²¹ V/m², Vzz comes out as +3.67 (asymmetry 0.67) at Np. That isn't given as a value, since the f shell may be partly filled, and this calculation can't be relied on for which of its orbitals are filled.", "By Löwdin's projections, O's p orbital along the axis of Vzz holds 1.59 electrons, and the two across it 1.61 each on average. These counts move charge from anions to cations, so they compare only between sites with like neighbours, and to about 0.03 electron. In our tests an imbalance of under 0.2 electron followed the gradient poorly.", "At Se, a coarser mesh of k-points may change the gradient by up to a quarter, or by 0.04 × 10²¹ V/m² where it is small.", "The remaining notes are on the crystal's structure and ground state.", "The magnetic order is undecided, since the lowest states are too close to rank with confidence.", "A distortion to a lower symmetry strains the crystal by up to 0.3% and shifts atoms by up to 0.02 Å, which is averaged out in the structure that is given."]}, "run_times": {"this_property": ["r²SCAN single point with electric field gradients, 2 runs (6 atoms, spin-polarised): 66 s (1,728 k-points) and 1.7 min (3,600 k-points) on 16 vCPUs (AMD EPYC).", "r²SCAN single point (6 atoms, 810 k-points, spin-polarised): 1.7 min on 4 vCPUs (AMD EPYC).", "Together these used 52 vCPU-minutes."]}}